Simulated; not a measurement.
{"formula": "Bi2FeTiO6", "space_group": "Pm", "property": "refractive index and optical absorption", "method": {"name": "r²SCAN+U by independent particles, moved to HSE06's gap, without excitons, local fields, phonons or spin–orbit coupling", "program": "dft", "known_error": "We have no test on magnets, and in our tests on 54 other crystals with direct gaps over 1.2 eV, it missed the refractive index measured below the gap by 3% on average."}, "notes": ["In a magnet one shift for all transitions is crude, and those within an ion's own shell, which colour many such crystals, are missing. If p, d or f levels of Bi form a band edge, spin–orbit coupling mixes them, which can brighten a weak or forbidden transition, though not one that parity forbids.", "The onsets share the error of HSE06's gap. In our tests on 44 magnetic insulators of 3d metals, HSE06 missed the measured gap, mostly an edge of absorption, by 0.7 eV on average, and was usually too wide.", "The remaining notes are on the crystal's structure and ground state.", "In our tests on oxides, the gap in r²SCAN with a U missed measured ones by 0.5 eV on average, and was about as often too wide as too narrow.", "With spin–orbit coupling a gap in r²SCAN+U is usually too narrow, so it needn't be nearer the real one than the gap without.", "r²SCAN+U can choose the wrong magnetic order, or give one to a crystal that really has none."], "caution": "Some of these results are doubtful; see the notes after them.", "values": {"refractive_index_at_long_wavelengths": 2.32, "electronic_permittivity": 5.39, "refractive_index_at_589_nm": 2.47, "refractive_index_at_589_nm_by_polarisation": {"at 12° from a": 2.42, "along b": 2.48, "at 13° from c": 2.5}, "birefringence_at_long_wavelengths": 0.074, "birefringence_at_589_nm": 0.089, "abbe_number": null, "onset_of_direct_absorption_at_1_per_μm_eV": 2.18, "onset_above_band_gap_eV": 0.9, "onset_of_direct_absorption_at_10_per_μm_eV": 3.97, "direct_absorption_at_589_nm_per_μm": 0.26, "efficiency_of_an_ideal_solar_cell_0.5_μm_thick_by_direct_absorption_percent": 10.3}, "structure": {"cell": {"a": 4.851, "b": 5.385, "c": 5.381, "beta": 91.06}, "sites": [["Bi", "1a", 0, 0, 0], ["Bi", "1b", 0.0307, 0.5, 0.5406], ["Fe", "1a", 0.4573, 0, 0.5546], ["Ti", "1b", 0.4256, 0.5, 0.0709], ["O", "1a", 0.8438, 0, 0.62], ["O", "1b", 0.7889, 0.5, 0.0712], ["O", "2c", 0.2868, 0.2596, 0.821], ["O", "2c", 0.2952, 0.2621, 0.3093]], "relaxed_in": "r²SCAN+U (U = 2.5 eV on Fe and 1.4 eV on Ti)", "starting_structure": "a calculated one from the Alexandria database"}, "ground_state": {"method": "r²SCAN+U", "program": "dft", "energy_above_hull_meV_per_atom": 46, "magnetic_order": "antiferromagnetic"}, "notes_on_the_results": {"notes": ["Every transition is moved up by 0.34 eV, which makes the least direct gap 1.30 eV, as in HSE06. That is also its band gap, to within 0.02 eV.", "The transition across r²SCAN+U's least direct gap is forbidden or nearly so: its Kane energy 2|p|²/m is under 0.01 eV. The first transition at that point whose mean Kane energy is 1 eV or more lies 2.38 eV higher.", "Direct absorption that is under 1 per μm, but can still matter in a thick piece, begins at the least direct gap of 1.30 eV.", "The polarisations' onsets lie close together: their spread, from where one reaches 1 per μm to where all do, is 0.02 eV.", "Up to 8 eV, the mean ε₂, smoothed by 0.1 eV, has peaks of 0.34 at 2.5 eV and 8.2 at 7.1 eV.", "Light of 589 nm lies above the direct gap, so the index there is the real part of a complex one, which we haven't tested and which can change fast with the wavelength. The mean index rises by 0.0686 from 656 to 486 nm, for an Abbe number of 21.4, which doesn't count, since the crystal absorbs at or near those wavelengths.", "Sunlight (AM1.5G) offers 36.3 mA/cm² above the band gap of 1.28 eV, of which a film 500 nm thick on a mirror, with no reflection at its front, absorbs 11.7. With only the radiative loss of a perfect absorber with that gap, a film's efficiency would be 10.3%.", "Spin–orbit coupling, which is left out, narrows the band gap by an estimated 0.21 eV, and may move the onsets by as much. The absorption at 589 nm could then be much stronger.", "The remaining notes are on the crystal's structure and ground state.", "Another structure of this formula, one from the Materials Project in space group P1, lies 7 meV per atom below the crystal."]}, "run_times": {"this_property": ["HSE06 single point with band energies, 2 runs (20 atoms, 3×3×3 k-mesh, bands at 6 k-points, spin-polarised): 77 to 80 s each on 16 vCPUs (AMD EPYC).", "PBEsol+U single point, 2 runs (20 atoms, 2×2×2 k-mesh, spin-polarised): 11 to 12 s each on 4 vCPUs (Intel Xeon).", "PBEsol+U search for the lowest filling of the orbitals (20 atoms, 2×2×2 k-mesh, spin-polarised, light settings): 54 s on 4 vCPUs (Intel Xeon).", "r²SCAN+U single point with independent-particle optics (20 atoms, 144 k-points, 72-point k-mesh for the optics, 175 bands, k·p interpolation between the k-points, spin-polarised): 1.9 min on 16 vCPUs (AMD EPYC).", "r²SCAN+U single point with independent-particle optics (20 atoms, 144 k-points, 1 k-point for the optics, 46 empty bands, spin-polarised): 57 s on 16 vCPUs (AMD EPYC).", "Together these used 93 vCPU-minutes."]}}